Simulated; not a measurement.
{"formula": "C6H8O4", "space_group": "P1", "property": "relaxed structure and formation energy", "method": {"name": "r²SCAN+rVV10", "program": "dft", "known_error": "On molecular and organic crystals with hydrogen in our tests, none with a Hubbard U, it put 14 formation energies 0.1 eV per atom below their measured enthalpies, and made volumes 5% too small, on average. Its competing phases and elements may have used any of our builds. Put on one zero, their energies agreed within 0.13 meV per atom in nine of ten, but about one magnetic run in fifty ended in another state."}, "notes": ["The hull is built from a list of measured and predicted phases of these elements, in the same method. Most of those were relaxed by a learned potential and then loosely by DFT, which in a few left the potential's cell as it was.", "The formation energy leaves out zero-point energy, which matters with so much hydrogen.", "The cohesive energy is relative to free atoms, and not to free molecules.", "An organic compound can lie far above the hull and still keep, since its bonds change only over high barriers.", "A label such as C1 counts that element's sites, in the structure's order.", "The formation energy is relative to graphite, H₂ molecules and O₂ molecules.", "In a crystal of molecules, the gap in r²SCAN+rVV10 was typically 35 to 45% narrower than by G₀W₀ in our tests."], "values": {"formation_energy_eV_per_atom": -0.474, "energy_above_hull_meV_per_atom": 238, "cohesive_energy_eV_per_atom": 4.71, "band_gap_eV": 3.46, "gap_is_direct": false, "least_direct_gap_eV": 3.65, "density_g_per_cm3": 1.56, "volume_Å3_per_atom": 8.54, "magnetic_order": "none", "dimensions_of_bonding": 0, "is_polar": true, "nearest_neighbours_Å": {"H–O": 0.98, "C–H": 1.08, "C–O": 1.21}, "neighbours": {"C1": "2 H at 1.09 Å (108° apart), 1 O at 1.42 Å and 1 C at 1.52 Å (O–C–C 112°)", "C2 and C5": "1 H at 1.08 Å and 2 C at 1.34 to 1.48 Å (C–C–C 108 to 110°)", "C3 and C4": "1 H at 1.10 Å, 1 O at 1.42 to 1.44 Å and 2 C at 1.48 to 1.53 Å", "C6": "2 O at 1.21 and 1.36 Å and 1 C at 1.46 Å", "H1": "1 O at 0.98 Å, facing 1 O at 1.68 Å (O–H···O 175°)", "H2, H4, H5, H6, H7 and H8": "1 C at 1.08 to 1.10 Å", "H3": "1 O at 0.98 Å, facing 1 O at 1.76 Å (O–H···O 159°)", "O1 and O2": "1 H at 0.98 Å and 1 C at 1.42 Å", "O3": "1 C at 1.21 Å", "O4": "2 C at 1.36 and 1.44 Å (109° apart)"}, "lowest_mixture_of_other_formulas": [{"formula": "H2O", "space_group": "R-3", "share_of_atoms": 0.667, "formation_energy_eV_per_atom": -1.067, "structure_is_from": "the Materials Project"}, {"formula": "C", "share_of_atoms": 0.333}], "energy_above_that_mixture_meV_per_atom": 238}, "measured": ["Measured at an unlisted temperature: a = 4.558 Å, b = 4.747 Å, c = 8.150 Å, α = 76.92°, β = 75.61° and γ = 82.17° (Fun et al., Acta Crystallographica C, 1995; COD 2003673). The relaxed volume is 7.3% smaller. In the measured cell, the relaxed fractional coordinates put every atom but H within 0.06 Å of its measured place, and every H within 0.33 Å. A measured place of H is often rough, above all where it was found with X-rays, which hardly see H and put it too near the atom that it is bonded to.", "Measured: volume 9.21 Å³/atom (293 K, diffraction)."], "structure": {"cell": {"a": 4.378, "b": 4.568, "c": 8.14, "alpha": 76.91, "beta": 76.28, "gamma": 83.24}, "sites": [["C", "1a", 0, 0, 0], ["C", "1a", 0.0296, 0.6676, 0.5794], ["C", "1a", 0.1025, 0.7516, 0.1395], ["C", "1a", 0.1661, 0.8727, 0.2879], ["C", "1a", 0.2355, 0.6337, 0.4338], ["C", "1a", 0.8161, 0.9296, 0.5378], ["H", "1a", 0.3434, 0.4577, 0.0101], ["H", "1a", 0.3563, 1.0268, 0.2362], ["H", "1a", 0.3926, 0.1144, 0.8319], ["H", "1a", 0.426, 0.4615, 0.4195], ["H", "1a", 0.7923, 0.131, 0.056], ["H", "1a", 0.9122, 0.5972, 0.1916], ["H", "1a", 0.9359, 0.8963, 0.9052], ["H", "1a", 1.0174, 0.5326, 0.708], ["O", "1a", 0.2377, 0.2045, 0.9173], ["O", "1a", 0.3907, 0.5993, 0.0741], ["O", "1a", 0.599, 0.0491, 0.6287], ["O", "1a", 0.8924, 0.0432, 0.3643]], "relaxed_in": "r²SCAN+rVV10", "before_relaxation": {"source": "a measured one from the Crystallography Open Database", "space_group": "P1", "cell": {"a": 4.558, "b": 4.747, "c": 8.15, "alpha": 76.92, "beta": 75.61, "gamma": 82.17}, "sites": [["C", "1a", 0, 0, 0], ["C", "1a", 0.0065, 0.6732, 0.5765], ["C", "1a", 0.0915, 0.7575, 0.1384], ["C", "1a", 0.1547, 0.8673, 0.2873], ["C", "1a", 0.2098, 0.6344, 0.4347], ["C", "1a", 0.8052, 0.9291, 0.5349], ["H", "1a", 0.3111, 0.4872, 0.0265], ["H", "1a", 0.3238, 0.9963, 0.2423], ["H", "1a", 0.3409, 0.1122, 0.8694], ["H", "1a", 0.3802, 0.4959, 0.4203], ["H", "1a", 0.8333, 0.0967, 0.0435], ["H", "1a", 0.9332, 0.6191, 0.1856], ["H", "1a", 0.9418, 0.9354, 0.9148], ["H", "1a", 0.9958, 0.5703, 0.6772], ["O", "1a", 0.2269, 0.1953, 0.9219], ["O", "1a", 0.3695, 0.603, 0.0714], ["O", "1a", 0.5928, 0.049, 0.6232], ["O", "1a", 0.8894, 0.0399, 0.3624]]}}, "notes_on_the_results": {"notes": ["DFT reaches this structure both by itself and after a learned potential has taken the relaxation's first steps. No distortion of lower symmetry was looked for, except any that an order of spins or orbitals brings, so the crystal may be unstable against one.", "Its volume ends 7% smaller than in the measured structure from which it began. The calculation leaves out thermal and zero-point expansion.", "The strongest bonds, judged by their lengths, form separate C₆H₈O₄ groups, and the shortest contact between those is H–O at 1.68 Å. Between atoms other than H it is O–O at 2.66 Å.", "Another structure of this formula, a measured one (COD 2016736) in space group P2_1/c, made of separate C₆H₈O₄ molecules whose atoms are bonded differently, lies 70 meV per atom below the crystal. That structure has a formation energy of −0.543 eV per atom and 8.4 Å³ per atom, and is listed with 36 atoms in its primitive cell. On its own mesh of k-points, that structure's gap is 4.7 eV in r²SCAN+rVV10.", "No moments survive from a start with parallel spins.", "The band gap is indirect, from the zone-boundary point k = (0.5, 0, 0.5) to Γ. The least direct gap lies at the zone-boundary point k = (0, 0, 0.5). Here k is in the reciprocal axes of the conventional cell."]}, "run_times": {"relaxation_and_ground_state": ["r²SCAN+rVV10 single point, 2 runs (18 atoms, 60 k-points, spin-polarised): 9 to 17 s each on 16 vCPUs (Intel Xeon).", "r²SCAN+rVV10 relaxation, 6 runs (18 atoms): from 4 s (80 k-points, 2 steps) to 26 s (60 k-points, 14 steps) on 16 vCPUs, summing to 87 s.", "r²SCAN+rVV10 single point with band energies, 2 runs (18 atoms, 80 k-points): 4 s (bands at 21 k-points) and 12 s (bands at 197 k-points) on 16 vCPUs.", "Together these used 34 vCPU-minutes."]}}